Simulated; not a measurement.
{"formula": "RbF4", "space_group": "P1", "property": "relaxed structure and formation energy", "method": {"name": "r²SCAN", "program": "dft", "known_error": "On oxides and halides in our tests, it missed measured formation enthalpies by 0.07 eV per atom and volumes by 1% on average. Its competing phases and elements may have used any of our builds. Put on one zero, their energies agreed within 0.13 meV per atom in nine of ten, but about one magnetic run in fifty ended in another state."}, "notes": ["A learned potential took the relaxation's first steps, and DFT finished it. No distortion of lower symmetry was looked for, except any that an order of spins or orbitals brings, so the crystal may be unstable against one.", "The hull is built from a list of measured and predicted phases of these elements, in the same method. Most of those were relaxed by a learned potential and then loosely by DFT, which in a few left the potential's cell as it was.", "A label such as Rb1 counts that element's sites, in the structure's order.", "The formation energy is relative to bcc Rb and F₂ molecules.", "DFT overbinds the F₃⁻ ion. In our test of the free ion, F⁻ and F₂ bind by 1.03 eV in CCSD(T), but by 1.76 in r²SCAN and 1.24 in HSE06. So a crystal that holds it can seem more stable than it is, by about that difference for each ion. In our tests on three salts of Br₃⁻ and I₃⁻, which are measured from the solid halogens, r²SCAN and HSE06 differed by under 0.1 eV, against 0.6 to 0.7 for those of F₃⁻.", "The gap of a halide in r²SCAN is typically 25 to 35% too narrow, by our tests."], "values": {"formation_energy_eV_per_atom": -1.247, "energy_above_hull_meV_per_atom": 12, "cohesive_energy_eV_per_atom": 2.1, "band_gap_eV": 2.69, "gap_is_direct": false, "least_direct_gap_eV": 2.7, "density_g_per_cm3": 2.98, "volume_Å3_per_atom": 17.98, "magnetic_order": "none", "dimensions_of_bonding": 3, "is_polar": true, "nearest_neighbours_Å": {"F–F": 1.48, "Rb–F": 2.79}, "neighbours": {"Rb1": "12 F at 2.79 to 3.31 Å [1 more F at 3.41 Å]", "Rb2": "10 F at 2.81 to 3.39 Å [1 more F at 3.66 Å]", "F1 and F5": "1 F at 1.48 to 1.58 Å and 2 Rb at 2.88 to 3.09 Å", "F2": "2 F at 1.70 and 1.73 Å (179° apart) and 2 Rb at 2.92 and 2.95 Å", "F3, F7 and F8": "1 F at 1.70 to 1.88 Å and 3 Rb at 2.79 to 2.88 Å", "F4": "2 F at 1.58 and 1.88 Å (178° apart) and 4 Rb at 3.00 to 3.39 Å", "F6": "1 F at 1.48 Å and 3 Rb (1 at 3.07, 1 at 3.17 and 1 at 3.31 Å)"}, "lowest_mixture_of_other_formulas": [{"formula": "RbF3", "space_group": "R-3m", "share_of_atoms": 0.8, "formation_energy_eV_per_atom": -1.562, "structure_is_from": "our own calculations"}, {"formula": "F2", "space_group": "C2/c", "share_of_atoms": 0.2, "formation_energy_eV_per_atom": -0.048, "structure_is_from": "the Materials Project"}], "energy_above_that_mixture_meV_per_atom": 12}, "structure": {"cell": {"a": 4.538, "b": 5.398, "c": 7.608, "alpha": 89.14, "beta": 86.66, "gamma": 75.08}, "sites": [["Rb", "1a", 0, 0, 0], ["Rb", "1a", 0.4532, 0.6366, 0.4829], ["F", "1a", 0.2203, 0.2972, 0.7153], ["F", "1a", 0.2209, 0.3146, 0.2434], ["F", "1a", 0.4744, 0.0157, 0.2236], ["F", "1a", 0.5254, 0.0738, 0.7002], ["F", "1a", 0.5042, 0.4926, 1.0114], ["F", "1a", 0.6677, 0.6119, 0.8736], ["F", "1a", 0.878, 0.7997, 0.6841], ["F", "1a", 0.9746, 0.6117, 0.2584]], "relaxed_in": "r²SCAN", "before_relaxation": {"source": "a guess, made by putting other elements into another crystal's structure, and relaxing or resizing it with learned potentials", "space_group": "P1", "cell": {"a": 4.605, "b": 5.405, "c": 7.742, "alpha": 88.19, "beta": 86.01, "gamma": 74.97}, "sites": [["Rb", "1a", 0, 0, 0], ["Rb", "1a", 0.4603, 0.649, 0.487], ["F", "1a", 0.201, 0.3171, 0.7192], ["F", "1a", 0.2256, 0.322, 0.2457], ["F", "1a", 0.4671, 0.0236, 0.214], ["F", "1a", 0.508, 0.1055, 0.7002], ["F", "1a", 0.5224, 0.5021, 0.989], ["F", "1a", 0.6735, 0.643, 0.8546], ["F", "1a", 0.8687, 0.8404, 0.679], ["F", "1a", 0.9904, 0.6193, 0.2726]]}}, "notes_on_the_results": {"notes": ["Another structure of this formula, one from Alexandria in space group P4/mbm, lies 37 meV per atom above the crystal.", "No moments survive from a start with parallel spins.", "The band gap is indirect, from a point near k = (0.39, 0.03, −0.11) to the zone-boundary point k = (0, 0.5, 0.5). The least direct gap lies at the zone-boundary point k = (0.5, 0, 0.5). Here k is in the reciprocal axes of the conventional cell."]}, "run_times": {"relaxation_and_ground_state": ["The learned potential PET-MAD, first guess at the structure, which DFT may not use (10 atoms): 9 s on 4 vCPUs (AMD EPYC).", "r²SCAN single point (10 atoms, 60 k-points, spin-polarised): 19 s on 4 vCPUs (AMD EPYC).", "r²SCAN single point (10 atoms, 224 k-points): 17 s on 16 vCPUs (Intel Xeon).", "r²SCAN relaxation (10 atoms, 60 k-points, 9 steps): 7 s on 16 vCPUs (AMD EPYC).", "r²SCAN single point with band energies (10 atoms, 60 k-points, bands at 222 k-points): 19 s on 16 vCPUs (Intel Xeon).", "r²SCAN single point with band energies, 2 runs (10 atoms, 60 k-points): 27 s (bands at 52 k-points) and 28 s (bands at 34 k-points) on 4 vCPUs (Intel Xeon).", "Together these used 17 vCPU-minutes."]}}